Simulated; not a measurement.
{"formula": "La5N4F", "space_group": "Immm", "property": "surface energy and work function", "of": {"face": "(0 1 1)", "termination": "half a plane of F, with La at 0.56 Å beneath it as cut"}, "method": {"name": "r²SCAN on a slab", "program": "dft", "known_error": "In our r²SCAN tests, work functions were 0.2 eV too low on average and up to 0.7 (37 faces of 16 crystals), and five elements' mean surface energies within 21% of measurement; compounds' are untested."}, "notes": ["The surface stress is rough: in our test on one face of a metal, it went from 0.8 to 1.9 N/m with the mesh and the thickness.", "The cut leaves half of one plane on each side, and a face that ends in a whole plane can have very different values.", "The cut breaks 11.0 La–N (2.64 to 2.65 Å) and 8.3 La–F (2.64 to 2.77 Å) bonds per nm², for the two new faces together.", "The slab is bare and stoichiometric. A learned potential (PET-OMat) chose its cut and starting positions, from which r²SCAN relaxed it. A reconstruction may have been missed, and no other thickness was tried."], "caution": "Some of these results are doubtful; see the notes after them.", "structure": {"cell": {"a": 3.715, "b": 5.285, "c": 18.766}, "sites": [["La", "2a", 0, 0, 0], ["La", "4i", 0, 0, 0.1996], ["La", "4i", 0, 0, 0.3907], ["N", "4j", 0.5, 0, 0.0961], ["N", "4j", 0.5, 0, 0.3052], ["F", "2d", 0.5, 0, 0.5]], "relaxed_in": "r²SCAN", "starting_structure": "a calculated one from the Alexandria database", "slab": {"atoms": 60, "thickness_A": 15.3, "surface_cell": {"a": 3.72, "b": 19.5, "gamma": 90.0}}}, "values": {"surface_energy_J_per_m2": 0.67, "work_function_eV": 1.99, "tensile_surface_stress_averaged_over_directions_N_per_m": 1.4, "outer_atoms_move_out_from_slab_middle_A": {"F": -0.2}}, "ground_state": {"method": "r²SCAN", "program": "dft", "energy_above_hull_meV_per_atom": 30, "magnetic_order": "none"}, "notes_on_the_results": {"notes": ["Those differ slightly, which adds to the error of any difference between the runs, and can by itself fail a check.", "Another cut of this face gives 0.69 J/m², as the mean of its two sides."]}, "run_times": {"this_property": ["The learned potential PET-OMat, first guess at the structure, which DFT may not use (10 atoms): 19 s on 4 vCPUs (AMD EPYC).", "The learned potential PET-OMat, screening and relaxations of candidate slabs, 3 runs (at most 112 atoms): from 53 s (1 face) to 4.4 min (14 faces) on 16 vCPUs (Intel Xeon), summing to 6.2 min.", "r²SCAN relaxation in a fixed cell, 6 runs (cell with vacuum): from 67 s (40 atoms, 35 k-points, 7 steps) to 5.8 min (60 atoms, 20 k-points, 7 steps) on 16 vCPUs, summing to 23 min.", "r²SCAN single point, 11 runs: from 51 s (20 atoms, 765 k-points) to 6.4 min (60 atoms, 40 k-points, cell with vacuum) on 16 vCPUs, summing to 28 min.", "r²SCAN single point (40 atoms, 88 k-points, cell with vacuum): 74 s on 16 vCPUs (AMD EPYC).", "Together these used 16 vCPU-hours.", "These runs were for 6 cuts of its faces together."]}}